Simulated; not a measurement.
{"formula": "C7H9BrCuN", "space_group": "C2/c", "property": "surface energy and band edges", "of": {"face": "(1 0 0)", "termination": "Cu, with H at 0.31 Å beneath it as cut"}, "method": {"name": "r²SCAN+rVV10 on a slab, with HSE06 for the band edges that are marked so", "program": "dft", "known_error": "In our tests on ten faces, ionisation energies were on average 0.4 eV off in HSE06 and 0.8 in r²SCAN, and up to 1.1 and 1.7 too low (MgO), and seven faces' affinities 0.3 and 0.4 eV off on average, and up to 0.9 and 1.2; the surface energy is untested."}, "notes": ["Layers, chains or molecules can stay where the learned potential left them, with forces under the limit, so the outer atoms' moves are unsure.", "The cut breaks 3.4 Cu–Br (2.45 Å) bonds per nm², besides 1.7 Cu–Cu (2.59 Å) contacts, for the two new faces together.", "The slab is bare and stoichiometric. A learned potential (PET-OMat) chose its cut and starting positions, from which r²SCAN+rVV10 relaxed it, with its middle held. A reconstruction may have been missed.", "The remaining notes are on the crystal's structure and ground state.", "r²SCAN binds monovalent Cu in halides too weakly against divalent Cu and the metal, by 0.3 to 0.5 eV for each Cu atom in our tests against measurement. So it makes the real CuCl, CuBr and CuI unstable, and halides with less Cu too stable.", "r²SCAN+rVV10 puts Cu's and Ag's filled d levels too high, so such a compound's gap is typically 0.6 to 1.1 eV too narrow, and can close."], "values": {"surface_energy_J_per_m2": 0.18, "ionisation_energy_eV": 4.34, "electron_affinity_eV": 2.87, "ionisation_energy_hse06_eV": 5.22, "electron_affinity_hse06_eV": 2.5, "gap_at_face_eV": 1.47, "tensile_surface_stress_averaged_over_directions_N_per_m": 0.0, "outer_atoms_move_out_from_slab_middle_A": {"Cu": -0.67}}, "structure": {"cell": {"a": 13.174, "b": 14.903, "c": 7.913, "beta": 100.19}, "sites": [["N", "8f", 0.0973, 0.1874, 0.0525], ["H", "8f", 0.1116, 0.407, 0.3422], ["H", "8f", 0.0768, 0.3143, 0.5635], ["H", "8f", 0.0951, 0.2472, 0.287], ["H", "8f", 0.105, 0.1388, 0.8108], ["H", "8f", 0.0857, 0.4788, 0.1612], ["H", "8f", 0.2098, 0.3364, 0.6281], ["H", "8f", 0.163, 0.4201, 0.8887], ["H", "8f", 0.2138, 0.4495, 0.2478], ["H", "8f", 0.165, 0.2242, 0.5891], ["Cu", "8f", 0.0532, 0.0698, 0.1275], ["C", "8f", 0.1058, 0.2595, 0.1562], ["C", "8f", 0.1116, 0.1986, 0.8904], ["C", "8f", 0.1272, 0.345, 0.1024], ["C", "8f", 0.1348, 0.2811, 0.8244], ["C", "8f", 0.1347, 0.424, 0.2205], ["C", "8f", 0.1428, 0.3548, 0.9337], ["C", "8f", 0.1482, 0.2892, 0.6414], ["Br", "8f", 0.1326, 0.0396, 0.4344]], "relaxed_in": "r²SCAN+rVV10", "starting_structure": "a measured one from the Crystallography Open Database", "slab": {"atoms": 228, "thickness_A": 19.4, "surface_cell": {"a": 7.91, "b": 14.9, "gamma": 90.0}}}, "ground_state": {"method": "r²SCAN+rVV10", "program": "dft", "energy_above_hull_meV_per_atom": 156, "magnetic_order": "none"}, "notes_on_the_results": {"notes": ["Another cut of this face gives 0.15 J/m².", "The remaining notes are on the crystal's structure and ground state.", "Its volume ends 9% smaller than in the measured structure from which it began. The calculation leaves out thermal and zero-point expansion."]}, "run_times": {"this_property": ["The learned potential PET-OMat, first guess at the structure, which DFT may not use (76 atoms): 25 s on 4 vCPUs (AMD EPYC).", "The learned potential PET-OMat, screening and relaxations of candidate slabs, 6 runs: from 13 s (at most 128 atoms) to 23 min (at most 200 atoms, 7 faces) on 16 vCPUs (AMD EPYC), summing to 48 min.", "r²SCAN+rVV10 relaxation in a fixed cell, 8 runs (cell with vacuum): from 2.3 min (152 atoms, 6 k-points, 15 steps) to 8.8 min (228 atoms, 6 k-points, 19 steps) on 16 vCPUs, summing to 40 min.", "r²SCAN+rVV10 single point, 15 runs: from 17 s (76 atoms, 3×3×3 k-mesh) to 2.2 min (228 atoms, 6 k-points, cell with vacuum) on 16 vCPUs, summing to 13 min.", "r²SCAN+rVV10 single point with band energies, 6 runs: from 5 s (76 atoms, 12 k-points, bands at 1 k-point) to 8.5 min (228 atoms, 6 k-points, bands at 14 k-points, cell with vacuum) on 16 vCPUs, summing to 18 min.", "HSE06 single point (76 atoms, 12 k-points): 39 s on 32 vCPUs (Intel Xeon).", "HSE06 single point, 4 runs (152 atoms, cell with vacuum): from 51 s (2 k-points) to 5.9 min (4 k-points) on 16 vCPUs, summing to 11 min.", "Together these used 35 vCPU-hours.", "These runs were for 4 cuts of its faces together."]}}